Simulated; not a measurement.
{"material": "amorphous SiO₂/largely crystalline HfO₂ with an oxide layer of 75% Sn and 25% Ge", "family": "dipole layers between amorphous silica and largely crystalline hafnia", "design": {"dopant": "Sn", "codopant": "Ge", "share": 25}, "added_cations_1e14_per_cm2": {"Ge": 1.81, "Sn": 5.44}, "method": "Learned potentials made this structure. NEP89 quenched the two films, and PET-MAD relaxed them, and then, with every mass set to 25 u, melted the middle of the stack at 5000 K, held it at 3200 K for 4.5 ps, cooled it to 1400 K in 9 ps and then to 100 K, and relaxed it. r²SCAN at 500 eV (PAW, Γ point, dipole correction) then relaxed it for up to 12 steps, towards 0.12 eV/Å. Atoms tagged 0 stayed where the potentials put them, and those tagged 2 moved as one body. The undoped stacks' and crystalline oxides' values were calculated beforehand in the DFT code, with the same PAW files. A threshold shift is the vacuum step of a blank, which is the same stack with a layer of HfO₂, less this stack's.", "check_against_measurements": "This method missed its check: for six elements, differences between mean shifts were 0.32 V off, where 0.25 was allowed and predicting no change gives 0.44. That supports a large change's direction, and not its size. The other quantities are unchecked. No measured shift was compared for Ge. No measured shift was compared for Sn.", "limits": "There is no silicon channel, gate metal or fixed charge, and the layer was put at the interface by hand. The potentials have no explicit long-range electrostatics. PET-MAD's energies favour large dipoles more than r²SCAN's do, so it probably exaggerates differences between layers. The slab's free faces can set its gap. The melt's height is fixed by an assumed volume for each oxide, which the added thickness mostly repeats.", "note": "This is one small glass. Its step scatters from glass to glass by 0.6 to 1.2 V, depending on the layer, so only the mean of many is a prediction. A state's shares are as the DFT code divides it among the atoms, and another division would give other shares.", "zero_of_the_shifts": "The blank only adds HfO₂ to HfO₂, which should shift nothing, yet its vacuum step lies 0.26 ± 0.05 V from that of the stack with no layer, for an unknown cause. So the zero of these shifts is unsure by about that much, and those from the blank were mostly more negative than the measured ones.", "threshold_shift_of_all_cells_V": {"mean": 0.03, "standard_error": 0.074, "cells": 123, "mean_from_the_stack_with_no_layer": 0.295}, "r2SCAN": {"vacuum_step_hafnia_less_silica_eV": -2.229, "slab_gap_eV": 2.843, "highest_filled_state_shares": {"O": 0.96, "Si": 0.01, "Hf": 0.03, "Ge": 0.0, "Sn": 0.01}, "lowest_empty_state_shares": {"O": 0.57, "Si": 0.02, "Hf": 0.06, "Ge": 0.03, "Sn": 0.32}, "threshold_shift_V": 0.23, "largest_force_left_eV_per_angstrom": 0.114, "dopants": {"Ge": {"effective_coordination_number": 5.42, "oxygen_bond_angstrom": 1.895, "share_of_its_oxygens_on_Si": 0.0, "share_of_its_oxygens_on_Hf": 0.89}, "Sn": {"effective_coordination_number": 4.62, "oxygen_bond_angstrom": 2.005, "share_of_its_oxygens_on_Si": 0.12, "share_of_its_oxygens_on_Hf": 0.71}}, "Si_O_Si_bridges": 45, "oxygens_on_one_Si": 6, "O_O_bonds": 0}, "HSE06_on_that_structure": {"vacuum_step_hafnia_less_silica_eV": -2.35, "slab_gap_eV": 3.958}, "structure_from_the_learned_potentials": {"cell_angstrom": [10.5, 10.5, 29.0], "elements": "O O O O Si O O Si O O O Si O O Si O O Si O O O O O O O O O O Si O Si O Si O O Si O Si O O O O Si O Si O O Si O O Si Si Si O O Si O O O O O Si Si O Si Si O Si Si Si O O O O O O O O O O O Hf Hf O Hf Hf O O O O O O O O O O O O O Hf O Hf O Hf O O O Hf O O O O Hf O O O O O Hf O Hf O Hf Hf Hf Hf Hf Hf Hf Hf O O O Hf Hf O O Hf O O O Hf O Hf Ge O O O Sn O Sn O Sn O Sn O O O O O Sn Ge Sn O O O O O", "tags": "101111010100111100110011010010011000100010010101010101110000000101001001112111112221212111222121222222121211122211112212112111112122122222221112111111111111111111111111", "positions_angstrom": [[1.612, 10.428, 12.327], [8.316, 8.392, 5.358], [0.923, 1.974, 9.762], [4.194, 1.282, 12.742], [10.11, 2.431, 10.601], [10.426, 2.731, 12.167], [6.318, 6.711, 5.18], [3.882, 2.401, 11.613], [1.421, 1.264, 5.433], [6.403, 0.808, 10.39], [6.534, 1.057, 5.858], [5.37, 5.598, 5.871], [4.557, 9.38, 10.296], [4.388, 5.004, 9.379], [8.596, 8.871, 11.374], [2.434, 3.046, 12.081], [9.181, 1.003, 5.5], [1.27, 0.757, 8.73], [8.937, 1.324, 10.609], [7.424, 2.164, 12.653], [0.269, 9.429, 5.634], [5.67, 9.144, 5.666], [7.769, 7.538, 11.757], [3.371, 7.449, 9.012], [2.613, 5.385, 7.474], [6.703, 5.289, 10.885], [7.86, 4.992, 8.036], [8.038, 2.604, 7.216], [5.081, 5.206, 10.828], [3.978, 0.631, 5.634], [2.709, 4.539, 6.09], [9.025, 6.222, 9.899], [3.748, 7.963, 10.516], [3.137, 3.019, 6.387], [5.168, 0.045, 7.932], [8.206, 8.943, 8.258], [1.278, 9.936, 9.663], [0.126, 0.5, 6.017], [1.202, 4.577, 5.498], [2.591, 0.856, 7.804], [4.777, 3.792, 11.598], [9.595, 8.329, 7.68], [6.825, 8.054, 5.941], [4.545, 6.721, 11.263], [2.78, 1.459, 6.302], [4.004, 1.556, 10.159], [8.992, 4.563, 5.696], [8.083, 6.059, 11.216], [10.44, 6.802, 5.706], [8.209, 4.792, 14.925], [10.389, 5.257, 6.179], [1.214, 9.357, 11.198], [3.793, 6.082, 8.315], [10.212, 8.773, 11.489], [9.49, 3.708, 9.849], [7.597, 1.03, 11.492], [3.939, 5.173, 5.202], [8.042, 10.459, 7.693], [7.034, 8.044, 7.57], [0.086, 0.824, 7.629], [4.993, 6.322, 7.272], [9.786, 8.22, 6.064], [7.77, 4.099, 6.686], [8.193, 9.076, 9.825], [9.235, 4.966, 8.905], [5.017, 0.324, 9.632], [6.305, 4.276, 6.028], [5.329, 0.082, 6.309], [1.196, 3.026, 13.128], [7.97, 1.132, 6.581], [10.423, 5.112, 7.813], [2.331, 8.179, 11.259], [2.455, 3.382, 16.402], [8.192, 8.196, 16.945], [5.742, 7.01, 23.766], [2.059, 9.317, 18.874], [10.415, 8.328, 18.17], [4.645, 2.215, 17.868], [1.775, 3.605, 19.857], [9.206, 1.644, 18.536], [8.504, 1.759, 22.004], [1.784, 8.756, 23.393], [4.371, 0.007, 22.293], [4.776, 8.393, 17.883], [9.618, 3.509, 22.293], [8.482, 10.285, 17.778], [5.783, 5.253, 21.81], [5.542, 2.694, 14.913], [9.779, 5.344, 18.165], [8.897, 7.88, 14.063], [8.184, 7.005, 23.819], [2.932, 0.006, 23.817], [3.256, 5.257, 22.005], [4.362, 5.308, 18.321], [0.491, 7.008, 23.765], [1.908, 5.388, 17.963], [5.742, 3.506, 23.768], [0.534, 8.755, 21.808], [2.932, 3.506, 23.82], [1.784, 5.256, 23.392], [8.183, 0.006, 23.817], [7.036, 8.755, 23.394], [7.642, 2.597, 16.409], [1.785, 1.754, 23.393], [1.74, 7.053, 19.955], [0.533, 5.257, 21.806], [10.305, 10.338, 20.129], [5.856, 8.737, 19.639], [4.496, 7.167, 20.17], [3.255, 1.758, 22.004], [8.506, 8.756, 22.004], [8.504, 5.258, 22.003], [0.612, 5.284, 19.694], [9.772, 3.587, 20.111], [1.773, 1.699, 18.267], [7.014, 3.305, 19.432], [8.183, 3.508, 23.82], [5.782, 1.748, 21.811], [8.543, 3.586, 17.959], [0.532, 1.748, 21.809], [5.832, 1.387, 16.392], [4.854, 0.002, 20.177], [7.035, 1.755, 23.395], [8.506, 7.009, 18.516], [3.157, 3.554, 18.381], [5.97, 5.14, 19.557], [0.368, 1.843, 19.7], [3.223, 7.068, 18.56], [4.37, 3.508, 22.297], [1.136, 1.662, 16.359], [2.932, 7.006, 23.818], [5.783, 8.754, 21.81], [4.518, 3.449, 20.155], [9.621, 0.007, 22.291], [7.035, 5.256, 23.395], [3.255, 8.756, 22.003], [0.492, 3.508, 23.762], [4.37, 7.008, 22.294], [5.742, 0.008, 23.766], [0.491, 0.007, 23.765], [1.475, 1.852, 14.28], [2.91, 0.195, 13.816], [8.963, 5.275, 12.321], [9.621, 7.007, 22.291], [0.628, 8.627, 19.876], [9.79, 7.09, 20.208], [2.151, 10.367, 16.006], [10.297, 3.236, 16.64], [4.15, 8.681, 15.822], [10.398, 0.007, 16.863], [7.338, 3.152, 14.384], [6.951, 6.901, 19.844], [5.684, 1.782, 19.647], [0.202, 6.438, 15.558], [7.466, 8.571, 15.155], [7.82, 9.092, 19.246], [7.455, 10.447, 15.891], [5.74, 7.708, 15.152], [7.324, 5.31, 18.001], [7.919, 10.089, 12.225], [9.521, 5.979, 14.05], [1.264, 9.26, 17.215], [1.022, 4.791, 16.158], [4.634, 0.103, 15.496], [6.658, 0.652, 18.243], [3.3, 8.816, 14.034], [2.446, 7.875, 16.732], [0.817, 4.372, 14.018]]}, "structure_after_r2SCAN": {"cell_angstrom": [10.5, 10.5, 29.0], "elements": "O O O O Si O O Si O O O Si O O Si O O Si O O O O O O O O O O Si O Si O Si O O Si O Si O O O O Si O Si O O Si O O Si Si Si O O Si O O O O O Si Si O Si Si O Si Si Si O O O O O O O O O O O Hf Hf O Hf Hf O O O O O O O O O O O O O Hf O Hf O Hf O O O Hf O O O O Hf O O O O O Hf O Hf O Hf Hf Hf Hf Hf Hf Hf Hf O O O Hf Hf O O Hf O O O Hf O Hf Ge O O O Sn O Sn O Sn O Sn O O O O O Sn Ge Sn O O O O O", "tags": "101111010100111100110011010010011000100010010101010101110000000101001001112111112221212111222121222222121211122211112212112111112122122222221112111111111111111111111111", "positions_angstrom": [[1.669, 10.381, 12.219], [8.316, 8.392, 5.358], [0.934, 1.976, 9.742], [4.264, 1.3, 12.642], [10.095, 2.402, 10.542], [10.438, 2.655, 12.108], [6.318, 6.711, 5.18], [3.954, 2.413, 11.516], [1.421, 1.264, 5.433], [6.421, 0.742, 10.364], [6.534, 1.057, 5.858], [5.37, 5.598, 5.871], [4.515, 9.399, 10.304], [4.38, 5.003, 9.38], [8.617, 8.848, 11.354], [2.477, 3.03, 11.879], [9.181, 1.003, 5.5], [1.27, 0.757, 8.73], [8.954, 1.264, 10.521], [7.486, 2.179, 12.532], [0.269, 9.429, 5.634], [5.67, 9.144, 5.666], [7.784, 7.524, 11.779], [3.394, 7.461, 8.993], [2.613, 5.385, 7.474], [6.728, 5.305, 10.845], [7.86, 4.992, 8.036], [8.038, 2.604, 7.216], [5.107, 5.221, 10.806], [3.978, 0.631, 5.634], [2.709, 4.539, 6.09], [9.042, 6.254, 9.863], [3.754, 7.954, 10.5], [3.137, 3.019, 6.387], [5.168, 0.045, 7.932], [8.206, 8.943, 8.258], [1.292, 9.908, 9.608], [0.126, 0.5, 6.017], [1.202, 4.577, 5.498], [2.591, 0.856, 7.804], [4.838, 3.806, 11.584], [9.595, 8.329, 7.68], [6.825, 8.054, 5.941], [4.57, 6.728, 11.25], [2.78, 1.459, 6.302], [4.068, 1.588, 10.069], [8.992, 4.563, 5.696], [8.105, 6.065, 11.174], [10.44, 6.802, 5.706], [8.307, 4.876, 14.784], [10.389, 5.257, 6.179], [1.224, 9.302, 11.119], [3.793, 6.082, 8.315], [10.224, 8.747, 11.418], [9.476, 3.707, 9.849], [7.626, 0.998, 11.428], [3.939, 5.173, 5.202], [8.042, 10.459, 7.693], [7.034, 8.044, 7.57], [0.086, 0.824, 7.629], [4.993, 6.322, 7.272], [9.786, 8.22, 6.064], [7.77, 4.099, 6.686], [8.171, 9.046, 9.826], [9.235, 4.966, 8.905], [5.028, 0.308, 9.599], [6.305, 4.276, 6.028], [5.329, 0.082, 6.309], [1.278, 2.964, 12.947], [7.97, 1.132, 6.581], [10.423, 5.112, 7.813], [2.303, 8.095, 11.2], [2.621, 3.23, 16.111], [8.301, 8.063, 16.613], [5.936, 6.832, 23.431], [2.23, 9.143, 18.542], [10.594, 8.146, 17.827], [4.815, 2.031, 17.565], [1.955, 3.451, 19.521], [9.446, 1.495, 18.16], [8.698, 1.581, 21.669], [1.978, 8.578, 23.058], [4.565, -0.171, 21.958], [4.98, 8.202, 17.537], [9.812, 3.331, 21.958], [8.673, 10.14, 17.472], [5.976, 5.076, 21.475], [5.657, 2.717, 14.737], [9.948, 5.208, 17.866], [9.245, 7.914, 13.872], [8.378, 6.827, 23.484], [3.126, -0.171, 23.482], [3.449, 5.079, 21.67], [4.541, 5.137, 17.984], [0.685, 6.831, 23.43], [2.092, 5.251, 17.652], [5.936, 3.328, 23.433], [0.728, 8.577, 21.472], [3.126, 3.328, 23.485], [1.978, 5.078, 23.057], [8.377, -0.172, 23.482], [7.23, 8.578, 23.059], [7.83, 2.527, 16.101], [1.978, 1.576, 23.058], [1.931, 6.891, 19.634], [0.726, 5.079, 21.471], [10.47, 10.159, 19.783], [6.039, 8.557, 19.314], [4.682, 6.98, 19.825], [3.449, 1.58, 21.669], [8.7, 8.578, 21.668], [8.698, 5.08, 21.668], [0.794, 5.126, 19.368], [9.956, 3.415, 19.778], [1.952, 1.524, 17.963], [7.193, 3.155, 19.124], [8.377, 3.33, 23.485], [5.976, 1.571, 21.476], [8.73, 3.468, 17.667], [0.726, 1.57, 21.474], [6.026, 1.288, 16.074], [5.057, -0.166, 19.839], [7.229, 1.577, 23.06], [8.673, 6.874, 18.172], [3.34, 3.386, 18.056], [6.141, 4.996, 19.225], [0.558, 1.674, 19.379], [3.401, 6.906, 18.221], [4.563, 3.33, 21.962], [1.225, 1.533, 16.096], [3.126, 6.828, 23.483], [5.977, 8.576, 21.475], [4.703, 3.278, 19.827], [9.815, -0.17, 21.956], [7.229, 5.078, 23.06], [3.449, 8.579, 21.668], [0.686, 3.331, 23.427], [4.564, 6.831, 21.959], [5.936, -0.17, 23.431], [0.685, -0.171, 23.43], [1.582, 1.793, 14.075], [3.03, 0.098, 13.639], [9.025, 5.241, 12.215], [9.814, 6.829, 21.956], [0.796, 8.442, 19.533], [9.976, 6.946, 19.872], [2.318, 10.274, 15.706], [10.461, 3.156, 16.337], [4.39, 8.533, 15.489], [10.568, -0.204, 16.519], [7.432, 3.25, 14.199], [7.141, 6.746, 19.529], [5.876, 1.621, 19.322], [0.408, 6.359, 15.378], [7.679, 8.554, 14.799], [7.985, 8.94, 18.92], [7.682, 10.387, 15.587], [5.984, 7.639, 14.731], [7.489, 5.168, 17.689], [7.958, 10.074, 12.216], [9.705, 5.972, 13.884], [1.45, 9.094, 16.875], [1.222, 4.67, 15.864], [4.855, -0.036, 15.222], [6.881, 0.557, 17.917], [3.484, 8.716, 13.741], [2.66, 7.745, 16.389], [0.963, 4.346, 13.791]]}, "run_times": ["melt and quench of 2 cells with the learned potential PET-MAD, 64 runs (168 atoms): 3,478 to 8,667 s each on 4 vCPUs (AMD EPYC).", "r²SCAN relaxation, 128 runs (168 atoms): 98 to 833 s each on 16 vCPUs (AMD EPYC, Intel Xeon).", "HSE06 single point, 4 runs (168 atoms): 520 to 907 s each on 16 vCPUs (AMD EPYC, Intel Xeon)."]}